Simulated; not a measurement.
{"material": "amorphous SiO₂/largely crystalline HfO₂ with an oxide layer of 50% W and 50% Zr", "family": "dipole layers between amorphous silica and largely crystalline hafnia", "design": {"dopant": "W", "codopant": "Zr", "share": 50}, "added_cations_1e14_per_cm2": {"W": 3.63, "Zr": 3.63}, "method": "Learned potentials made this structure. NEP89 quenched the two films, and PET-MAD relaxed them, and then, with every mass set to 25 u, melted the middle of the stack at 5000 K, held it at 3200 K for 4.5 ps, cooled it to 1400 K in 9 ps and then to 100 K, and relaxed it. r²SCAN at 500 eV (PAW, Γ point, dipole correction) then relaxed it for up to 12 steps, towards 0.12 eV/Å. Atoms tagged 0 stayed where the potentials put them, and those tagged 2 moved as one body. The undoped stacks' and crystalline oxides' values were calculated beforehand in the DFT code, with the same PAW files. A threshold shift is the vacuum step of a blank, which is the same stack with a layer of HfO₂, less this stack's.", "check_against_measurements": "This method missed its check: for six elements, differences between mean shifts were 0.32 V off, where 0.25 was allowed and predicting no change gives 0.44. That supports a large change's direction, and not its size. The other quantities are unchecked. No measured shift was compared for W. No measured shift was compared for Zr.", "limits": "There is no silicon channel, gate metal or fixed charge, and the layer was put at the interface by hand. The potentials have no explicit long-range electrostatics. PET-MAD's energies favour large dipoles more than r²SCAN's do, so it probably exaggerates differences between layers. The slab's free faces can set its gap. The melt's height is fixed by an assumed volume for each oxide, which the added thickness mostly repeats.", "note": "This is one small glass. Its step scatters from glass to glass by 0.6 to 1.2 V, depending on the layer, so only the mean of many is a prediction. A state's shares are as the DFT code divides it among the atoms, and another division would give other shares.", "zero_of_the_shifts": "The blank only adds HfO₂ to HfO₂, which should shift nothing, yet its vacuum step lies 0.26 ± 0.05 V from that of the stack with no layer, for an unknown cause. So the zero of these shifts is unsure by about that much, and those from the blank were mostly more negative than the measured ones. This layer's mean shift is negative from the blank and positive from the stack with no layer, so the calculation doesn't show which way it moves a threshold.", "threshold_shift_of_all_cells_V": {"mean": -0.053, "standard_error": 0.065, "cells": 128, "mean_from_the_stack_with_no_layer": 0.211}, "r2SCAN": {"vacuum_step_hafnia_less_silica_eV": -0.089, "slab_gap_eV": 2.993, "highest_filled_state_shares": {"O": 0.96, "Si": 0.0, "Hf": 0.04, "Zr": 0.0, "W": 0.0}, "lowest_empty_state_shares": {"O": 0.36, "Si": 0.0, "Hf": 0.08, "Zr": 0.04, "W": 0.51}, "threshold_shift_V": -0.685, "largest_force_left_eV_per_angstrom": 0.777, "dopants": {"W": {"effective_coordination_number": 4.04, "oxygen_bond_angstrom": 1.809, "share_of_its_oxygens_on_Si": 0.0, "share_of_its_oxygens_on_Hf": 0.67}, "Zr": {"effective_coordination_number": 4.75, "oxygen_bond_angstrom": 2.053, "share_of_its_oxygens_on_Si": 0.24, "share_of_its_oxygens_on_Hf": 0.57}}, "Si_O_Si_bridges": 45, "oxygens_on_one_Si": 6, "O_O_bonds": 0}, "structure_from_the_learned_potentials": {"cell_angstrom": [10.5, 10.5, 30.0], "elements": "O O O O O O Si O O O O Si O Si O O O O O O Si Si O O O Si O O Si Si O O Si O O O Si Si O O O Si O Si O Si O O O O O Si Si Si O O Si Si O Si O Si O Si O O O Si O O O Si O O O Hf O O O Hf Hf Hf O O O Hf Hf O O O O O O O O O O O Hf O O Hf O Hf O Hf O O Hf Hf O O Hf O O Hf Hf Hf O O O O O Hf Hf Hf O O O O O O Hf O O O Hf Hf O O Hf Hf O O O Zr O O O O O Zr O O O O O W Zr W O O W O O O O O Zr O O W", "tags": "1000110101101101010001000110101111010011010010111001100011011011001000101211222212112122121222211111122121122121211221122221211112122112111222121111111111111111111111111111", "positions_angstrom": [[10.007, 4.424, 12.393], [0.661, 9.747, 8.269], [6.392, 0.08, 6.004], [7.056, 6.276, 7.894], [9.972, 10.13, 12.999], [6.518, 4.636, 9.866], [3.548, 4.322, 8.516], [2.103, 10.37, 13.544], [1.014, 5.761, 5.646], [2.369, 8.324, 9.937], [7.145, 8.926, 12.925], [2.032, 4.522, 5.945], [2.832, 6.381, 11.882], [7.258, 9.618, 9.935], [0.21, 8.219, 6.151], [8.493, 2.402, 9.616], [8.786, 9.761, 6.994], [3.407, 5.316, 9.751], [6.623, 9.384, 8.419], [3.448, 2.837, 9.164], [7.683, 5.137, 8.825], [5.841, 9.903, 12.502], [4.848, 4.446, 7.547], [6.923, 8.059, 6.069], [3.56, 4.6, 5.294], [10.325, 5.812, 9.521], [4.718, 4.405, 11.75], [0.083, 6.417, 8.058], [1.77, 9.792, 9.5], [8.781, 2.547, 8.019], [7.772, 8.184, 10.498], [2.055, 3.844, 11.704], [1.81, 7.426, 11.17], [4.509, 9.129, 12.834], [0.452, 0.403, 5.891], [10.444, 2.114, 11.223], [10.4, 6.648, 6.448], [6.131, 1.59, 6.572], [0.37, 4.312, 9.823], [8.626, 6.69, 12.631], [1.228, 3.154, 5.496], [0.468, 3.647, 11.313], [7.602, 1.926, 7.131], [0.953, 1.858, 6.457], [0.469, 6.744, 10.65], [5.069, 4.354, 5.94], [8.75, 5.783, 9.851], [6.046, 10.166, 10.893], [8.162, 1.656, 12.356], [2.431, 1.623, 7.067], [10.278, 2.245, 7.512], [0.998, 9.948, 12.504], [8.926, 1.506, 10.914], [3.51, 1.493, 8.259], [5.62, 2.829, 5.62], [5.017, 1.381, 7.725], [7.477, 7.613, 11.978], [6.165, 5.052, 11.391], [8.871, 6.285, 5.961], [3.227, 4.908, 11.322], [1.1, 10.301, 10.893], [7.275, 6.494, 6.303], [6.188, 6.62, 11.754], [8.716, 5.128, 13.075], [2.263, 4.556, 7.557], [8.531, 4.134, 7.887], [8.58, 0.052, 10.223], [10.399, 9.663, 6.824], [6.222, 5.468, 5.548], [3.064, 0.186, 9.068], [1.407, 8.281, 12.508], [7.186, 9.444, 6.884], [5.525, 8.789, 16.783], [3.979, 10.268, 24.694], [7.521, 6.7, 21.091], [9.205, 7.31, 20.241], [9.216, 2.621, 22.693], [7.476, 7.828, 24.649], [7.481, 10.271, 24.697], [5.727, 3.869, 24.277], [6.085, 3.402, 20.609], [7.478, 1.21, 23.172], [4.056, 6.779, 14.494], [7.293, 1.221, 21.025], [3.977, 2.575, 24.644], [7.208, 1.804, 17.166], [3.982, 6.455, 23.171], [9.229, 0.091, 22.883], [4.029, 9.14, 20.149], [3.976, 5.018, 24.702], [0.545, 6.889, 20.989], [2.222, 2.615, 22.692], [0.482, 5.015, 24.707], [9.224, 7.869, 22.691], [5.731, 0.092, 22.88], [8.02, 3.685, 20.408], [6.262, 5.575, 16.324], [7.328, 7.831, 18.66], [2.184, 2.598, 20.589], [9.24, 5.851, 18.718], [0.524, 1.156, 21.047], [5.731, 9.12, 24.269], [5.724, 2.618, 22.689], [3.974, 5.258, 19.088], [7.477, 5.02, 24.706], [9.176, 0.579, 20.519], [4.432, 7.183, 18.514], [0.472, 2.573, 24.647], [9.226, 3.87, 24.281], [5.775, 7.531, 20.294], [5.73, 5.339, 22.887], [4.057, 1.308, 21.046], [7.478, 6.458, 23.177], [3.846, 6.59, 20.968], [10.151, 0.885, 15.539], [2.232, 9.117, 24.27], [0.482, 6.452, 23.174], [8.637, 0.481, 14.205], [0.648, 3.743, 20.161], [2.238, 7.864, 22.685], [7.471, 2.577, 24.65], [3.986, 7.826, 24.642], [9.23, 5.343, 22.894], [2.38, 7.926, 20.603], [3.978, 1.206, 23.169], [9.464, 3.905, 19.134], [2.634, 2.309, 18.668], [2.018, 5.707, 18.352], [7.843, 2.24, 14.992], [0.487, 7.823, 24.641], [5.048, 3.815, 14.279], [2.23, 5.337, 22.884], [9.229, 9.122, 24.274], [7.083, 0.067, 18.293], [3.791, 3.886, 20.538], [0.48, 10.264, 24.7], [4.5, 5.2, 15.521], [5.459, 0.282, 19.958], [5.861, 5.22, 19.724], [2.227, 0.089, 22.881], [0.478, 1.205, 23.174], [2.228, 3.869, 24.277], [4.278, 0.345, 18.089], [5.731, 7.868, 22.685], [8.108, 3.618, 17.472], [3.412, 8.939, 17.808], [9.513, 1.437, 18.579], [8.566, 4.952, 14.642], [5.869, 2.27, 18.961], [7.988, 7.656, 16.076], [7.68, 10.386, 15.884], [8.18, 5.597, 16.547], [10.395, 6.241, 16.272], [5.98, 0.744, 13.396], [2.862, 1.901, 16.0], [0.306, 3.668, 17.31], [1.559, 0.092, 17.618], [3.878, 2.094, 17.334], [3.092, 8.493, 14.056], [10.4, 0.367, 17.264], [6.544, 9.277, 20.565], [2.348, 4.92, 15.589], [1.148, 5.163, 16.875], [4.144, 4.062, 17.401], [2.816, 8.786, 15.943], [5.513, 2.017, 16.286], [9.473, 9.255, 20.114], [7.292, 4.358, 12.426], [6.462, 2.655, 13.696], [9.616, 9.332, 17.418], [1.812, 8.343, 18.814], [7.218, 8.891, 17.154]]}, "structure_after_r2SCAN": {"cell_angstrom": [10.5, 10.5, 30.0], "elements": "O O O O O O Si O O O O Si O Si O O O O O O Si Si O O O Si O O Si Si O O Si O O O Si Si O O O Si O Si O Si O O O O O Si Si Si O O Si Si O Si O Si O Si O O O Si O O O Si O O O Hf O O O Hf Hf Hf O O O Hf Hf O O O O O O O O O O O Hf O O Hf O Hf O Hf O O Hf Hf O O Hf O O Hf Hf Hf O O O O O Hf Hf Hf O O O O O O Hf O O O Hf Hf O O Hf Hf O O O Zr O O O O O Zr O O O O O W Zr W O O W O O O O O Zr O O W", "tags": "1000110101101101010001000110101111010011010010111001100011011011001000101211222212112122121222211111122121122121211221122221211112122112111222121111111111111111111111111111", "positions_angstrom": [[9.995, 4.367, 12.311], [0.661, 9.747, 8.269], [6.392, 0.08, 6.004], [7.056, 6.276, 7.894], [9.957, 10.023, 12.858], [6.547, 4.588, 9.871], [3.548, 4.322, 8.516], [2.12, 10.302, 13.478], [1.014, 5.761, 5.646], [2.377, 8.276, 9.854], [7.123, 8.904, 12.846], [2.032, 4.522, 5.945], [2.903, 6.403, 11.865], [7.355, 9.628, 9.88], [0.21, 8.219, 6.151], [8.51, 2.397, 9.597], [8.786, 9.761, 6.994], [3.432, 5.323, 9.747], [6.623, 9.384, 8.419], [3.448, 2.837, 9.164], [7.683, 5.137, 8.825], [5.89, 9.956, 12.387], [4.848, 4.446, 7.547], [6.923, 8.059, 6.069], [3.56, 4.6, 5.294], [10.332, 5.769, 9.499], [4.74, 4.351, 11.744], [0.083, 6.417, 8.058], [1.788, 9.764, 9.471], [8.781, 2.547, 8.019], [7.797, 8.185, 10.466], [2.066, 3.875, 11.675], [1.844, 7.383, 11.095], [4.475, 9.281, 12.509], [0.452, 0.403, 5.891], [10.55, 2.073, 11.104], [10.4, 6.648, 6.448], [6.131, 1.59, 6.572], [0.382, 4.269, 9.753], [8.634, 6.645, 12.565], [1.228, 3.154, 5.496], [0.493, 3.624, 11.255], [7.602, 1.926, 7.131], [0.953, 1.858, 6.457], [0.52, 6.654, 10.635], [5.069, 4.354, 5.94], [8.762, 5.779, 9.836], [6.214, 10.307, 10.826], [8.264, 1.561, 12.184], [2.431, 1.623, 7.067], [10.278, 2.245, 7.512], [0.995, 9.891, 12.456], [9.046, 1.439, 10.788], [3.51, 1.493, 8.259], [5.62, 2.829, 5.62], [5.017, 1.381, 7.725], [7.484, 7.574, 11.927], [6.208, 4.986, 11.413], [8.871, 6.285, 5.961], [3.273, 4.903, 11.32], [1.137, 10.26, 10.859], [7.275, 6.494, 6.303], [6.206, 6.574, 11.681], [8.731, 5.086, 13.048], [2.263, 4.556, 7.557], [8.531, 4.134, 7.887], [8.734, 0.008, 10.026], [10.399, 9.663, 6.824], [6.222, 5.468, 5.548], [3.064, 0.186, 9.068], [1.416, 8.234, 12.416], [7.186, 9.444, 6.884], [5.682, 8.774, 16.765], [3.789, 9.987, 24.214], [7.328, 6.421, 20.633], [8.97, 7.258, 19.914], [9.025, 2.341, 22.212], [7.285, 7.547, 24.168], [7.291, 9.99, 24.217], [5.536, 3.588, 23.796], [6.047, 3.148, 20.22], [7.288, 0.93, 22.691], [4.552, 7.0, 14.212], [7.033, 0.981, 20.6], [3.786, 2.294, 24.164], [7.336, 1.802, 16.932], [3.791, 6.175, 22.69], [9.038, -0.189, 22.403], [3.996, 8.808, 19.674], [3.785, 4.738, 24.222], [0.316, 6.659, 20.559], [2.031, 2.334, 22.211], [0.291, 4.734, 24.226], [9.033, 7.588, 22.211], [5.54, -0.188, 22.399], [8.022, 3.24, 19.859], [6.412, 5.674, 16.351], [7.791, 7.614, 18.138], [2.059, 2.201, 20.14], [9.336, 5.656, 18.503], [0.33, 0.994, 20.521], [5.54, 8.84, 23.789], [5.534, 2.338, 22.208], [3.843, 4.915, 18.84], [7.286, 4.739, 24.226], [8.93, 0.472, 19.88], [4.319, 6.84, 17.979], [0.281, 2.292, 24.167], [9.035, 3.589, 23.801], [5.571, 7.231, 19.875], [5.54, 5.059, 22.406], [3.854, 0.934, 20.564], [7.288, 6.178, 22.696], [3.716, 6.303, 20.541], [10.191, 0.876, 15.096], [2.042, 8.837, 23.789], [0.292, 6.172, 22.694], [8.524, 0.473, 13.883], [0.747, 3.578, 19.75], [2.047, 7.584, 22.204], [7.28, 2.296, 24.169], [3.795, 7.545, 24.162], [9.039, 5.062, 22.414], [2.109, 7.439, 20.041], [3.788, 0.926, 22.689], [9.554, 3.706, 18.758], [2.542, 2.166, 18.159], [1.909, 5.729, 18.539], [7.908, 2.291, 14.777], [0.296, 7.543, 24.161], [4.99, 4.116, 14.391], [2.039, 5.056, 22.404], [9.039, 8.841, 23.794], [7.433, 0.074, 18.157], [3.773, 3.496, 20.188], [0.289, 9.984, 24.22], [4.62, 5.614, 15.573], [5.387, 0.006, 19.585], [5.753, 4.979, 19.358], [2.036, -0.192, 22.4], [0.287, 0.924, 22.694], [2.037, 3.588, 23.796], [4.326, 0.24, 17.702], [5.541, 7.587, 22.204], [8.192, 3.61, 17.132], [3.432, 8.829, 17.496], [9.65, 1.424, 18.002], [8.737, 5.017, 14.622], [5.77, 2.118, 18.513], [7.939, 7.751, 15.493], [7.695, 10.477, 15.703], [8.301, 5.72, 16.488], [10.373, 6.631, 16.293], [6.116, 0.733, 13.355], [3.087, 1.814, 15.51], [0.4, 3.925, 16.895], [1.704, 0.029, 17.02], [3.906, 2.003, 16.975], [3.193, 8.423, 13.776], [10.528, 0.28, 16.755], [6.515, 8.925, 19.957], [2.451, 5.61, 15.651], [1.125, 5.54, 16.857], [4.123, 3.931, 17.067], [2.862, 8.525, 15.666], [5.658, 2.02, 15.903], [9.438, 9.164, 19.771], [7.295, 4.329, 12.482], [6.182, 2.682, 13.98], [9.732, 9.25, 16.948], [1.726, 8.376, 18.402], [7.443, 8.858, 16.795]]}, "run_times": ["melt and quench of 2 cells with the learned potential PET-MAD, 64 runs (172 atoms): 2,809 to 6,011 s each on 4 vCPUs (AMD EPYC, Intel Xeon).", "r²SCAN relaxation, 128 runs (172 atoms): 131 to 934 s each on 16 vCPUs (AMD EPYC, Intel Xeon).", "HSE06 single point, 4 runs (172 atoms): 763 to 1,164 s each on 16 vCPUs (Intel Xeon)."]}